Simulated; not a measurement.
{"formula": "Ba10Cu5O17", "space_group": "P-1", "property": "surface energy and work function", "of": {"face": "(0 1 1)", "termination": "Ba5O5, with Cu5O7 at 1.87 Å beneath it as cut"}, "method": {"name": "r²SCAN on a slab", "program": "dft", "known_error": "In our r²SCAN tests on four faces of Fe and Ni, work functions were 0.25 to 1.0 eV too low, and Fe's mean surface energy matched measurement; other magnets' are untested."}, "notes": ["The slab was started in the crystal's magnetic order, and no other was tried at the face.", "The surface stress is rough: in our test on one face of a metal, it went from 0.8 to 1.9 N/m with the mesh and the thickness.", "The moments are sizes, for each element's outermost atoms, however deep those lie. Each is within a sphere whose radius is about 0.4 of its atom's shortest bond, so a change in that bond at the face changes the value by that alone.", "The cut breaks 12.3 Ba–O (2.65 to 2.74 Å) bonds per nm², for the two new faces together.", "The slab is bare and stoichiometric. A learned potential (PET-OMat) chose its cut and starting positions, from which r²SCAN relaxed it. A reconstruction may have been missed, and no other thickness was tried.", "The remaining notes are on the crystal's structure and ground state.", "Without a U, r²SCAN can turn an insulating oxide or halide with moments into a metal.", "r²SCAN can give a metal moments that are too large, or that the real one lacks, and can choose the wrong order."], "structure": {"cell": {"a": 5.707, "b": 8.989, "c": 10.693, "alpha": 93.84, "beta": 91.67, "gamma": 107.13}, "sites": [["Ba", "2i", 0.0351, 0.0304, 0.684], ["Ba", "2i", 0.1995, 0.3733, 0.9109], ["Ba", "2i", 0.2185, 0.4288, 0.283], ["Ba", "2i", 0.3956, 0.7729, 0.5127], ["Ba", "2i", 0.4111, 0.8253, 0.882], ["Cu", "1a", 0, 0, 0], ["Cu", "2i", 0.2074, 0.3988, 0.6008], ["Cu", "2i", 0.3831, 0.7929, 0.206], ["O", "1h", 0.5, 0.5, 0.5], ["O", "2i", 0.0774, 0.6917, 0.3072], ["O", "2i", 0.0884, 0.1759, 0.1161], ["O", "2i", 0.0988, 0.2291, 0.4747], ["O", "2i", 0.2786, 0.0854, 0.914], ["O", "2i", 0.28, 0.5842, 0.711], ["O", "2i", 0.2849, 0.632, 0.0748], ["O", "2i", 0.4107, 0.2968, 0.7036], ["O", "2i", 0.4524, 0.9812, 0.3089]], "relaxed_in": "r²SCAN", "starting_structure": "a calculated one from the Materials Project", "slab": {"atoms": 128, "thickness_A": 12.9, "surface_cell": {"a": 11.41, "b": 14.42, "gamma": 99.3}}}, "values": {"surface_energy_J_per_m2": 0.44, "work_function_eV": 2.33, "tensile_surface_stress_averaged_over_directions_N_per_m": 1.6, "outer_atoms_move_out_from_slab_middle_A": {"Ba": 0.01, "O": -0.03}, "moment_within_spheres_of_topmost_atoms_μB": {"Cu": {"least": 0, "greatest": 0.49}}, "their_moment_within_spheres_in_the_crystal_μB": {"Cu": {"least": 0.01, "greatest": 0.35}}}, "ground_state": {"method": "r²SCAN", "program": "dft", "energy_above_hull_meV_per_atom": 40, "magnetic_order": "antiferromagnetic"}, "notes_on_the_results": {"notes": ["The slab has a gap of 0.16 eV, at whose middle the Fermi level is taken."]}, "run_times": {"this_property": ["The learned potential PET-OMat, first guess at the structure, which DFT may not use (64 atoms): 14 s on 4 vCPUs (AMD EPYC).", "The learned potential PET-OMat, screening and relaxations of candidate slabs, 5 runs: from 9 s (at most 96 atoms) to 2.4 min (at most 150 atoms, 4 faces) on 16 vCPUs, summing to 8.3 min.", "r²SCAN relaxation in a fixed cell, 3 runs (spin-polarised, cell with vacuum): from 14 min (64 atoms, 20 k-points, 6 steps) to 26 min (128 atoms, 12 k-points, 8 steps) on 16 vCPUs (Intel Xeon), summing to 55 min.", "r²SCAN relaxation in a fixed cell, 3 runs (128 atoms, 16 k-points, spin-polarised, cell with vacuum): from 23 min (9 steps) to 38 min (7 steps) on 32 vCPUs (Intel Xeon), summing to 85 min.", "r²SCAN single point, 6 runs (spin-polarised): from 6.0 min (64 atoms, 245 k-points) to 16 min (64 atoms, 240 k-points) on 16 vCPUs, summing to 56 min.", "r²SCAN single point, 3 runs (128 atoms, 30 k-points, spin-polarised, cell with vacuum): 21 to 24 min each on 32 vCPUs (Intel Xeon), summing to 66 min.", "r²SCAN single point with band energies, 3 runs (spin-polarised, cell with vacuum): from 7.0 min (128 atoms, 20 k-points, bands at 14 k-points) to 21 min (64 atoms, 35 k-points, bands at 17 k-points) on 16 vCPUs, summing to 43 min.", "r²SCAN single point with band energies (128 atoms, 30 k-points, bands at 14 k-points, spin-polarised, cell with vacuum): 31 min on 32 vCPUs (Intel Xeon).", "Together these used 140 vCPU-hours.", "These runs were for 6 cuts of its faces together."]}}